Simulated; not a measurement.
{"formula": "Cu", "space_group": "Fm-3m", "property": "relaxed structure and ground state", "method": {"name": "optB86b-vdW", "program": "VASP 6.6.1", "in_general": "The crystal is relaxed with density functional theory in VASP, a plane-wave PAW code, using optB86b-vdW, a nonlocal van der Waals functional, with spin. DFT starts from a learned potential's guess (PET-MAD or PET-OMat) where that lies near the starting structure, and from the starting structure too where the guess goes far. A few collinear magnetic orders are tried wherever a moment survives, and the relaxation keeps the starting symmetry unless such an order lowers it. All this is at 0 K, for perfectly ordered crystals, without zero-point energy, spin–orbit coupling or a Hubbard U. VASP gives the energies, forces and stresses, and our own optimiser moves the atoms and the cell, with the stress corrected for the finite cutoff."}, "values": {"volume_Å3_per_atom": 11.67, "density_g_per_cm3": 9.04, "formation_energy_eV_per_atom": 0.0, "band_gap_eV": 0.0, "magnetic_order": "none"}, "structure": {"cell": {"a": 3.601}, "sites": [["Cu", "4a", 0, 0, 0]], "relaxed_in": "optB86b-vdW", "starting_structure": "a measured one from the Crystallography Open Database", "before_relaxation": {"space_group": "Fm-3m", "cell": {"a": 3.613}, "sites": [["Cu", "4a", 0, 0, 0]]}}, "measured": ["Measured at 293 K: a = 3.613 Å (Suh et al., Journal of Materials Science, 1988; COD 9013014). The relaxed volume is 1.0% smaller."], "notes_on_the_results": {"notes": ["Relaxed Cu: space group Fm-3m, 1 atom in the primitive cell, 11.67 Å³ per atom, 9.04 g/cm³", "Neighbours: Cu has 12 Cu at 2.55 Å [cuboctahedron].", "Formation energy: 0.000 eV per atom, from fcc Cu (space group Fm-3m).", "Magnetism: no moments. No lower state came from starting with parallel spins.", "Band gap (optB86b-vdW): none, so it is a metal. The density of states at the Fermi level, averaged over about 0.1 eV, is 0.30 per eV per atom."]}, "run_times": {"this_calculation": ["VASP, optB86b-vdW single point, 3 runs (1 atom, light settings): from 10 s (15×15×15 k-mesh) to 14 s (15×15×15 k-mesh, spin-polarised) on 16 vCPUs, summing to 38 s.", "The learned potential PET-OMat, finite-difference Hessian to precondition DFT's relaxation, 2 runs (1 atom): 9 to 10 s each on 4 vCPUs (AMD EPYC).", "VASP, optB86b-vdW relaxation, 2 runs (1 atom, 3 steps): 35 s (21×21×21 k-mesh) and 56 s (16×16×16 k-mesh) on 16 vCPUs (AMD EPYC).", "VASP, optB86b-vdW single point with band energies (1 atom, 15×15×15 k-mesh, bands at 298 k-points): 15 s on 16 vCPUs (Intel Xeon).", "Together these used 40 vCPU-minutes."]}}